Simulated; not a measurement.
{"formula": "MgSeO3", "space_group": "Pnma", "property": "electronic permittivity and Born charges", "method": {"name": "HSE06 perturbation theory, with the ions held, on the structure from r²SCAN", "program": "dft", "known_error": "In our tests of HSE06 on 19 crystals without moments, the electronic permittivity was typically 2% from the measured one, and at worst 35% too low."}, "notes": ["The indices and the reflectance, at normal incidence, hold well below the gap and above the vibrations, and the polarisability is by Clausius and Mossotti's relation. A single permittivity is a mean over directions, and the single index and the reflectance follow from the mean electronic permittivity. The principal indices are listed lowest first, and the birefringence is their spread.", "Tensors have x along a and y in the plane of a and b, and a Born tensor is that of the atom at its site's listed position, with a row for each direction of the field. An element's sites are numbered in the structure's order.", "The structure's stability wasn't tested in HSE06.", "The remaining notes are on the crystal's structure and ground state.", "A real form can lie above another if it is made at high pressure or temperature. DFT can also misrank two forms, as r²SCAN puts rutile above anatase, and hcp Co above bcc.", "The gap in r²SCAN is typically 20 to 30% too narrow, by our tests."], "caution": "The crystal's structure or ground state is in some doubt; see the notes after the results.", "values": {"electronic_permittivity": 3.41, "refractive_index": 1.85, "principal_refractive_indices": [1.753, 1.886, 1.897], "birefringence": 0.143, "reflectance_below_the_gap": 0.088, "electronic_polarisability_Å3_per_formula_unit": 6.05, "electronic_permittivity_tensor": [[3.07, 0, 0], [0, 3.6, 0], [0, 0, 3.56]], "born_charges_e": [{"site": "Mg", "mean": 2.31, "tensor": [[2.24, 0.08, -0.17], [-0.15, 2.28, 0.38], [0.18, -0.36, 2.42]]}, {"site": "Se", "mean": 3.02, "tensor": [[2.47, 0, -0.24], [0, 3.48, 0], [-0.27, 0, 3.1]]}, {"site": "O1", "mean": -1.77, "tensor": [[-1.26, 0, 0.03], [0, -1.41, 0], [-0.39, 0, -2.65]]}, {"site": "O2", "mean": -1.78, "tensor": [[-1.72, 0.2, 0.11], [0.71, -2.17, -0.23], [0.36, -0.39, -1.44]]}]}, "structure": {"cell": {"a": 5.933, "b": 7.663, "c": 5.004}, "sites": [["Mg", "4a", 0, 0, 0], ["Se", "4c", 0.0224, 0.25, 0.4819], ["O", "4c", 0.0691, 0.25, 0.8208], ["O", "8d", 0.1825, 0.0787, 0.3619]], "relaxed_in": "r²SCAN", "starting_structure": "a calculated one from the Materials Project"}, "ground_state": {"method": "r²SCAN", "program": "dft", "energy_above_hull_meV_per_atom": 37, "magnetic_order": "none"}, "notes_on_the_results": {"notes": ["The remaining notes are on the crystal's structure and ground state.", "The crystal lies 37 meV per atom above another structure of this formula, one built by analogy with a form of NiSeO₃, in space group C2/c."]}, "run_times": {"this_property": ["HSE06 single point (20 atoms, 12 k-points): 11 s on 16 vCPUs (AMD EPYC).", "HSE06 DFPT permittivity and Born charges with their ground state (20 atoms, 12 k-points): 3.5 min on 16 vCPUs (AMD EPYC).", "Together these used 59 vCPU-minutes."]}}